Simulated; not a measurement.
{"formula": "CuInS2", "space_group": "P-4m2", "property": "point defect", "of": {"defect": "In on Cu's site"}, "method": {"name": "r²SCAN supercell at one k-point, searched from several starting structures in PBEsol, corrected for its size, and set against HSE06's band edges, with the energies of the states that are stable or nearly so from a larger supercell of 96 atoms", "program": "VASP 6.6.1, with our DFT code for the band edges and the permittivity, and pydefect 0.10.1 for the correction", "known_error": "This sort of defect wasn't checked systematically, but donors' levels deeper than 0.1 eV were 0.4 eV from measured ones on average, and anion vacancies' 0.6 eV; formation energies were 0.5 eV off for Schottky and Frenkel pairs, nearly all in halides, and a like calculation of neutral oxygen vacancies was 0.8 eV off; those tests had no larger supercell."}, "notes": ["Only the nearest neighbours are listed, so longer bonds may be left out.", "The remaining notes are on the crystal's structure and ground state.", "r²SCAN puts Cu's and Ag's filled d levels too high, so such a compound's gap is typically 0.6 to 1.1 eV too narrow, and can close."], "caution": "Some of these results are doubtful; see the notes after them.", "structure": {"cell": {"a": 3.932, "c": 5.49}, "sites": [["Cu", "1a", 0, 0, 0], ["In", "1c", 0.5, 0.5, 0.5], ["S", "2g", 0, 0.5, 0.2222]], "relaxed_in": "r²SCAN", "starting_structure": "a calculated one from the Open Quantum Materials Database"}, "values": {"host_band_gap_eV": 1.12, "stable_charges": [2, 1, 0], "further_charges_may_be_stable": true, "transition_levels": [{"charges": "+2/+1", "above_valence_band_eV": 1.08, "below_conduction_band_eV": 0.05, "kind": "shallow donor"}, {"charges": "+1/0", "above_valence_band_eV": 1.11, "below_conduction_band_eV": 0.01, "kind": "shallow donor"}], "formation_energy_with_fermi_level_at_valence_band_top_eV": {"+2": -0.71, "+1": 0.37, "0": 1.48}, "formation_energy_with_fermi_level_in_mid_gap_eV": 0.41, "growth_for_these_energies": {"favours_the_defect": "most", "chemical_potentials_from_elements_at_0_K_eV": {"In": -0.25, "Cu": 0.0}, "in_equilibrium_with": ["solid InS from the Materials Project"]}, "opposite_growth": {"chemical_potentials_from_elements_at_0_K_eV": {"In": -1.26, "Cu": 0.0}, "in_equilibrium_with": ["solid Cu₂InS₃ from Alexandria"], "adds_to_formation_energy_eV": 1.01}}, "ground_state": {"method": "r²SCAN", "program": "our DFT code", "energy_above_hull_meV_per_atom": 0, "magnetic_order": "none"}, "notes_on_the_results": {"notes": ["Charges from +2 to 0 were calculated, in a supercell of 48 atoms whose images lie 10.4 Å apart. There, at one mean-value k-point, away from Γ, VASP relaxed twelve defect structures with PBEsol, and then, with r²SCAN, the best at each charge that the defect held. A relaxation stops, often at its first step in the second functional, once it is predicted to gain under 4 meV more in the first or 8 meV in the second, and that gain is counted. One that runs out of steps may have up to 50 meV left. The size correction (after Kumagai and Oba) uses a static permittivity of 11.7 to 12.3 by axis. Across a direct gap of only 0.32 eV that permittivity may be too large, and so the correction too small.", "Aligned by the mean electrostatic potential, HSE06's valence-band top lies 0.68 eV below r²SCAN's, and its conduction-band bottom 0.10 eV above r²SCAN's, whose gap is 0.34 eV with the supercell's settings. Unless it is said below, a deep level stays put while those edges move, so its depth changes by that edge's shift.", "With r²SCAN, VASP also relaxed the states that are stable or nearly so in a larger supercell, of 96 atoms whose images lie 13.5 Å apart, and corrected them likewise. That changed their energies by +0.02 eV at +2. The results include those changes, while the structures and any other state's energy are the first cell's. Counting from the valence-band top, the first cell alone gave (+2/+1) shallow, about 0.045 eV from the conduction-band bottom by a hydrogen-like model; (+1/0) shallow, about 0.011 eV from the conduction-band bottom by a hydrogen-like model.", "The level (+2/+1) is shallow: no deeper state of its electron was found by a search that began in PBEsol, and a hydrogen-like model with a calculated band mass of 0.12 free-electron masses binds it by roughly 0.045 eV. The level (+1/0) is shallow: no deeper state of its electron was found by a search that began in PBEsol, and a hydrogen-like model with a calculated band mass of 0.12 free-electron masses binds it by roughly 0.011 eV.", "At a charge of +2, it has 4 S at 2.49 Å, where Cu had 4 S at 2.31 Å.", "At a charge of 0 it or the atoms near it can rearrange, but the best such structure that was found misses being stable by 0.37 eV where it comes nearest: it has 4 S at 2.66 to 2.93 Å and 2 In at 3.21 Å, where Cu had 4 S at 2.31 Å, and lies 0.8 Å off the site.", "No run was made at a negative charge, since the search stops where PBEsol shows no level of the defect's own for more electrons, so such a state isn't ruled out.", "With the Fermi level less than 0.36 eV above the valence-band top its energy is below zero, so it would form until it had pushed the Fermi level back.", "Another form of this crystal is 1 meV per atom lower, so this one may be unstable to a distortion that this supercell can't hold."]}, "run_times": {"this_property": ["Our DFT code, r²SCAN single point (4 atoms, 96 k-points): 11 s on 4 vCPUs (AMD EPYC 7R43).", "Our DFT code, HSE06 single point with band energies (4 atoms, 245 k-points, bands at 4 k-points): 37 s on 16 vCPUs (AMD EPYC).", "Our DFT code, r²SCAN single point with band energies (4 atoms, 216 k-points, bands at 4 k-points): 7 s on 4 vCPUs (AMD EPYC).", "Our DFT code, r²SCAN DFPT Γ-point phonons, permittivity and Born charges with their ground state (4 atoms, 490 k-points, 5,415-point k-mesh for the density and further k-points of its own for the field's response): 2.0 min on 4 vCPUs (Intel Xeon Platinum 8488C).", "pydefect, finite-size charge corrections, 13 runs: 2 to 3 s each on 4 vCPUs, summing to 30 s.", "Its runs, timed or not, include those on the perfect crystal, and any on an element, but not those behind its hull of competing phases."]}}